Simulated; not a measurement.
{"formula": "UO2", "space_group": "Fm-3m", "property": "the elastic constants, and the bulk, shear and Young's moduli, in a hybrid", "method": {"name": "small strains in a hybrid, starting from the crystal as relaxed in B3LYP", "program": "dft", "run_in": "B3LYP", "as_run": ["The DFT code strained the relaxed crystal in B3LYP. Its stresses aren't corrected for its coarse k-mesh, since we make no such correction for a magnetic insulator."], "in_general": "The crystal is strained slightly along each independent direction, in the hybrid that relaxed it and its own magnetic order. Each cell's atoms are relaxed on a coarse k-mesh, and r²SCAN's change of stress on a fine one corrects for that, except in a magnetic or correlated insulator, or where a strain nearly closes r²SCAN's gap. The moduli are Hill's means at 0 K. The DFT code relaxes the crystal and each strained cell's atoms, and gives the stresses. Our own scripts combine them and fit the constants."}, "notes": ["The DFT code strained the relaxed crystal in B3LYP. Its stresses aren't corrected for its coarse k-mesh, since we make no such correction for a magnetic insulator."], "structure": {"cell": {"a": 5.523}, "sites": [["U", "4a", 0, 0, 0], ["O", "8c", 0.25, 0.25, 0.25]], "relaxed_in": "B3LYP", "starting_structure": "a measured one from the Crystallography Open Database"}, "values": {"bulk_modulus_in_GPa": 198, "shear_modulus_in_GPa": 85, "Young's_modulus_in_GPa": 223}, "notes_on_the_results": {"notes": ["Elastic constants in GPa (atoms relaxed under strains of about 1%, averaged over magnetic domains): C₁₁ = 376, C₁₂ = 109, C₄₄ = 62.3.", "A polycrystal, by Hill's mean: bulk modulus 198 GPa, shear modulus 85.0 GPa, Young's modulus 223 GPa, Poisson's ratio 0.31."]}, "run_times": {"this_calculation": ["B3LYP relaxation in a fixed cell for the elastic constants, 9 runs (6 atoms, 98 k-points, spin-polarised): from 75 s (1 step) to 15 min (3 steps) on 16 vCPUs, summing to 48 min."]}}